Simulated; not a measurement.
{"formula": "Na3NpO4", "space_group": "Fmmm", "property": "orbital make-up of the electronic states", "method": {"name": "r²SCAN+U (U = 1 eV on Np), with Löwdin's projections of the states", "program": "dft", "known_error": "We haven't tested it with a U on an f shell, and without a U another choice of orbitals often changes a share by 10 to 60% of itself, and typically moves a centre by 0.1 eV, or by 0.3 for an early metal's d and 0.7 for a metal's p."}, "notes": ["The DFT code projects the states on free atoms' orbitals, made orthogonal by Löwdin's method, and our own script averages over energy, so counts and shares are approximate.", "A shell's centre is the mean energy of the middle 80% of its filled states, over all its element's atoms, and its marks are the means around their 10% and 90% points. Its count includes its share of the bonds, so a formally empty shell has one too.", "What a shell has below the lowest energy that is counted, as in the 2s bands of N, O and F, is left out, so its count can be short.", "Energies are from the valence-band top, and states are counted down to −12 eV. A shell may have gaps between its marks, so its centre is a mean and needn't be a level. Weight in a distant band can pull a mark far out, and the centre too.", "The U lowers the filled states of the shell that it acts on and raises the empty ones, so these figures depend on its size.", "In reality the 5f states of Np are much changed by spin–orbit coupling and by correlation, which are left out, so their figures are only a rough guide.", "The shares of the highest filled and the lowest empty state are means over any states that are degenerate with them. Those within 0.3 eV can differ, since a flatter band nearby can outweigh that state.", "The rest of the states lies in shells that aren't named, such as most elements' outer s, or in no orbital, as between the atoms. Most metals' empty p shells aren't projected on, so their neighbours' counts and shares take in part of that weight.", "The d shell of Np is wide enough to take in part of the neighbours' states, so its weight in the filled states can be too high.", "The remaining notes are on the crystal's structure and ground state.", "The ground state's moments on neptunium are the spins alone, without the orbital moments that spin–orbit coupling brings. The real moments on neptunium, and their order, may be quite different, or they may vanish.", "With spin–orbit coupling a gap in r²SCAN+U is usually too narrow, so it needn't be nearer the real one than the gap without.", "r²SCAN+U can choose the wrong magnetic order, or give one to a crystal that really has none."], "caution": "The crystal's structure or ground state is in some doubt; see the notes after the results.", "values": {"filled_shells": {"Np 6d": {"electrons_per_atom": 1.7, "centre_eV": -3.8, "lower_mark_eV": -4.5, "upper_mark_eV": -2.8}, "Np 5f": {"electrons_per_atom": 3.7, "centre_eV": -1.57, "lower_mark_eV": -3.2, "upper_mark_eV": -0.1}, "O 2p": {"electrons_per_atom": 4.8, "centre_eV": -2.86, "lower_mark_eV": -4.2, "upper_mark_eV": -1.6}}, "shares_within_0.3_eV_of_the_valence_band_top_percent": {"Np 5f": 77, "O 2p": 20, "Np 6d": 1, "the rest": 2}, "shares_within_0.3_eV_of_the_conduction_band_bottom_percent": {"Np 5f": 89, "O 2p": 9, "Np 6d": 1, "the rest": 2}, "shares_of_the_highest_filled_state_percent": {"Np 5f": 75, "O 2p": 23, "the rest": 2}, "shares_of_the_lowest_empty_state_percent": {"Np 5f": 92, "O 2p": 5, "Np 6d": 1, "the rest": 2}}, "structure": {"cell": {"a": 6.661, "b": 9.509, "c": 13.371}, "sites": [["Na", "8e", 0.25, 0.25, 0], ["Na", "8f", 0.25, 0.25, 0.25], ["Na", "8i", 0, 0, 0.117], ["Np", "8i", 0, 0, 0.3687], ["O", "8d", 0.25, 0, 0.25], ["O", "8g", 0.2776, 0, 0], ["O", "16m", 0, 0.2072, 0.3724]], "relaxed_in": "r²SCAN+U (U = 1 eV on Np)", "starting_structure": "a measured one from the Crystallography Open Database"}, "ground_state": {"method": "r²SCAN+U", "program": "dft", "energy_above_hull_meV_per_atom": 0, "magnetic_order": "antiferromagnetic"}, "notes_on_the_results": {"notes": ["The remaining notes are on the crystal's structure and ground state.", "An order of the f orbitals strains the crystal by up to 0.4%, which is averaged out in the structure that is given.", "The electrons with a U may settle in several states, and this is the lowest that a search found in this cell.", "The ground state's band edges weren't searched for again with spin–orbit coupling, so its gap with that may be too wide."]}, "run_times": {"this_property": ["r²SCAN+U single point with density of states (32 atoms, 75 k-points, 500-point k-mesh for the density of states, spin-polarised): 6.2 min on 16 vCPUs (AMD EPYC)."]}}